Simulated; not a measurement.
{"formula": "CaMgPtGa", "space_group": "Amm2", "property": "orbital make-up of the electronic states", "method": {"name": "r²SCAN, with Löwdin's projections of the states", "program": "our DFT code", "known_error": "In our tests on 61 crystals, our DFT code and VASP agreed within 0.05 eV on a centre and 1 point on a share nine times in ten, but another choice of orbitals often changes a share by 10 to 60% of itself, and typically moves a centre by 0.1 eV, or by 0.3 for an early metal's d and 0.7 for a metal's p."}, "notes": ["Our DFT code projects the states on free atoms' orbitals, made orthogonal by Löwdin's method, and our own script averages over energy, so counts and shares are approximate.", "A shell's centre is the mean energy of the middle 80% of its filled states, over all its element's atoms, and its marks are the means around their 10% and 90% points. Its count includes its share of the bonds, so a formally empty shell has one too.", "Energies are from the Fermi level, and states are counted down to −12 eV, or −17 for Ga 4s and Ga 4p. A shell may have gaps between its marks, so its centre is a mean and needn't be a level. Weight in a distant band can pull a mark far out, and the centre too.", "Densities of states are of both spins, and are converged to about 5%, except beside narrow peaks and in dips. Those at the Fermi level are averaged over about 0.1 eV, so beside a steep edge they take in its tail.", "The rest of the states lies in shells that aren't named, such as most elements' outer s, or in no orbital, as between the atoms. Most metals' empty p shells aren't projected on, so their neighbours' counts and shares take in part of that weight.", "The empty d shell of Ca is projected on for the shares, and not for the counts.", "The d shell of Ca is wide enough to take in part of the neighbours' states, so its weight at the Fermi level can be too high.", "These states are calculated without spin–orbit coupling, which would split Pt 5d."], "values": {"filled_shells": {"Pt 5d": {"electrons_per_atom": 9.3, "centre_eV": -3.52, "lower_mark_eV": -4.5, "upper_mark_eV": -2.4}, "Ga 4s": {"electrons_per_atom": 1.5, "centre_eV": -6.24, "lower_mark_eV": -8.5, "upper_mark_eV": -1.7}, "Ga 4p": {"electrons_per_atom": 2.8, "centre_eV": -2.58, "lower_mark_eV": -5.6, "upper_mark_eV": -0.4}}, "states_at_the_fermi_level_per_eV_per_atom": 0.38, "mean_states_per_eV_per_atom_in_ranges_from_the_fermi_level": {"−1.5 to 0 eV": 0.4, "−0.3 to 0 eV": 0.4, "0 to 0.3 eV": 0.4, "0 to 1.5 eV": 0.38}, "shares_at_the_fermi_level_percent": {"Ga 4p": 37, "Ca 3d": 22, "Pt 5d": 10, "Ga 4s": 2, "the rest": 29}, "states_at_the_fermi_level_per_eV_per_atom_of_its_element": {"Ca 3d": 0.33, "Pt 5d": 0.15, "Ga 4s": 0.031, "Ga 4p": 0.56}}, "structure": {"cell": {"a": 7.751, "b": 4.164, "c": 10.271}, "sites": [["Ca", "2a", 0, 0, 0], ["Ca", "2b", 0.5, 0, 0.1235], ["Mg", "4c", 0.1978, 0, 0.7183], ["Pt", "2a", 0, 0, 0.2882], ["Pt", "2b", 0.5, 0, 0.8477], ["Ga", "4c", 0.3039, 0, 0.4046]], "relaxed_in": "r²SCAN", "starting_structure": "a calculated one from the Open Quantum Materials Database"}, "ground_state": {"method": "r²SCAN", "program": "our DFT code", "energy_above_hull_meV_per_atom": 24, "magnetic_order": "none"}, "notes_on_the_results": {"notes": ["Within 1.5 eV of the Fermi level the density of states, per eV and atom and averaged over about 0.1 eV, is highest (0.54) at −0.40 eV. It stays above half of that from −1.93 to +1.43 eV, which reaches beyond those 1.5 eV. Within 1.5 eV of the Fermi level it is lowest (0.25) at the upper end of that range."]}, "run_times": {"this_property": ["Our DFT code, r²SCAN single point with density of states, 2 runs (8 atoms, 405 k-points, 2,601-point k-mesh for the density of states): 22 to 55 s each on 16 vCPUs.", "Of these, the runs added for the analysis of the shells (methods run: r²SCAN) used 15 vCPU-minutes.", "Of these, the runs added for the analysis of the Fermi level (methods run: r²SCAN) used 5.9 vCPU-minutes.", "A calculation may also rest on runs that weren't added for it."]}}